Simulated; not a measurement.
{"formula": "In7GaP8", "space_group": "F-43m", "property": "dielectric response", "method": {"name": "r²SCAN perturbation theory for the field, and r²SCAN+rVV10 finite displacements for the vibrations, at 0 K", "program": "dft", "known_error": "In our tests against measurements, in r²SCAN, electronic permittivities of main-group and closed-shell compounds were typically 4% too high (65 crystals), and static ones under 20 were 4% off (85, mostly measured at room temperature)."}, "notes": ["In our tests on crystals that have gaps under 1.5 eV and no Pb or Bi, the electronic permittivity was up to 40% off.", "The indices and the reflectance, at normal incidence, hold well below the gap and above the vibrations, and the polarisability is by Clausius and Mossotti's relation.", "Tensors have x along a and y in the plane of a and b, and a Born tensor is that of the atom at its site's listed position, with a row for each direction of the field. An element's sites are numbered in the structure's order.", "The listed frequencies are harmonic, at Γ and transverse, with each degenerate set given once. Stability away from Γ wasn't calculated.", "The static permittivity is for a cell that keeps its shape, so it leaves out any part from a piezoelectric strain."], "caution": "Some of these results are doubtful; see the notes after them.", "values": {"static_permittivity": 12.5, "electronic_permittivity": 9.66, "ionic_permittivity": 2.83, "refractive_index": 3.11, "principal_refractive_indices": [3.108, 3.108, 3.108], "birefringence": 0.0, "reflectance_below_the_gap": 0.263, "electronic_polarisability_Å3_per_formula_unit": 70.3, "static_permittivity_tensor": [[12.5, 0, 0], [0, 12.5, 0], [0, 0, 12.5]], "electronic_permittivity_tensor": [[9.66, 0, 0], [0, 9.66, 0], [0, 0, 9.66]], "born_charges_e": [{"site": "In1", "mean": 2.52}, {"site": "In2", "mean": 2.54, "tensor": [[2.42, 0, 0], [0, 2.6, -0.04], [0, -0.04, 2.6]]}, {"site": "Ga", "mean": 2.42}, {"site": "P1", "mean": -2.5, "tensor": [[-2.5, -0.13, -0.13], [-0.13, -2.5, -0.13], [-0.13, -0.13, -2.5]]}, {"site": "P2", "mean": -2.55, "tensor": [[-2.55, 0.02, 0.02], [0.02, -2.55, 0.02], [0.02, 0.02, -2.55]]}], "infrared_active_frequencies_cm-1": [55, 77, 175, 191, 305, 310, 323, 342], "permittivity_that_each_adds": [0.0, 0.01, 0.0, 0.02, 2.58, 0.05, 0.15, 0.02], "other_optical_frequencies_cm-1": [54, 54, 68, 166, 309, 309, 323, 328, 335, 343], "highest_polar_longitudinal_frequency_cm-1": 350}, "structure": {"cell": {"a": 11.661}, "sites": [["In", "4a", 0, 0, 0], ["In", "24g", 0.0004, 0.25, 0.25], ["Ga", "4b", 0.5, 0.5, 0.5], ["P", "16e", 0.3804, 0.3804, 0.3804], ["P", "16e", 0.875, 0.875, 0.875]], "relaxed_in": "r²SCAN+rVV10", "starting_structure": "an ordered model of a disordered alloy, made by putting other elements into a structure from the Materials Project or the Crystallography Open Database and relaxing it with the learned potential PET-OMat"}, "ground_state": {"method": "r²SCAN+rVV10", "program": "dft", "energy_above_hull_meV_per_atom": 14, "magnetic_order": "none"}, "notes_on_the_results": {"notes": ["The least direct gap is only 1.02 eV in r²SCAN, whose gaps are usually too narrow, so the electronic permittivity and the figures that follow from it may be too large. In our tests r²SCAN's ε∞ was 7% above measurement in GaAs, but 29% in Cu₂O, whose band edge has d states.", "Of the 2.83 that the ions add to the mean permittivity, 2.58 comes from the vibration at 305 cm⁻¹ (kinetic energy 76% P and 15% In). The polar vibrations' mean frequency, weighted by what each adds and taken over inverse squares, is 306 cm⁻¹. That leaves out those under 305 cm⁻¹, which together add only 0.04.", "The lowest optical vibration's kinetic energy is 83% In and 17% P, and the highest one's 99% P.", "The remaining notes are on the crystal's structure and ground state.", "At its size, the gap in r²SCAN+rVV10 is typically 20 to 40% too narrow, by our tests, and can be under half the real one."]}, "run_times": {"this_property": ["r²SCAN+rVV10 finite-difference Γ-point phonons with their ground state (16 atoms, 4×4×4 k-mesh): 44 s on 16 vCPUs (AMD EPYC).", "r²SCAN DFPT permittivity and Born charges with their ground state (16 atoms, 4×4×4 k-mesh, 6×6×6 k-mesh for the density and further k-points of its own for the field's response): 37 s on 16 vCPUs (AMD EPYC).", "Together these used 22 vCPU-minutes."]}}